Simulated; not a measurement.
{"formula": "CoInTeO6", "space_group": "P312", "property": "band gap", "method": {"name": "HSE06, without phonons or spin–orbit coupling, but for the values that name the coupling", "program": "dft", "known_error": "In our tests on eight compounds of Cr, Fe, Co or Ni without moments, HSE06's gap was always wider than the measured one, by 0.5 to 2.3 eV, about as much as it lay above plain r²SCAN's."}, "notes": ["If this gap lies between the filled and the empty d levels of Co, HSE06 may overstate it, since in pyrite it sets such levels over 1 eV farther apart than GW does (Zhang and Jiang, 2021, Front. Chem. 9, 747972).", "HSE06's band edges were sought on its k-mesh, at points where the ground state's bands lie at or near their edges, and where its own levels pointed to a narrower gap. So a place that symmetry doesn't fix is usually taken from those bands, and is only rough.", "Coordinates of k are in the reciprocal axes of the conventional cell."], "structure": {"cell": {"a": 4.982, "c": 4.623}, "sites": [["Co", "1a", 0, 0, 0], ["In", "1d", "1/3", "2/3", 0.5], ["Te", "1e", "2/3", "1/3", 0], ["O", "6l", 0.3301, 0.0239, 0.7729]], "relaxed_in": "r²SCAN+U (U = 2.3 eV on Co)", "starting_structure": "a guess, made by putting other elements into another crystal's structure, and relaxing or resizing it with learned potentials"}, "values": {"band_gap_eV": 3.4, "gap_type": "indirect", "valence_top_at": "near k = (0.67, −0.33, 0.33)", "conduction_bottom_at": "Γ", "least_direct_gap_eV": 3.83, "least_direct_gap_at": "Γ", "band_gap_with_spin_orbit_eV": 3.4}, "ground_state": {"method": "r²SCAN+U", "program": "dft", "energy_above_hull_meV_per_atom": 0, "band_gap_eV": 2.28, "band_gap_with_spin_orbit_eV": 2.28, "magnetic_order": "none"}, "notes_on_the_results": {"notes": ["Spin–orbit coupling doesn't change the gap in r²SCAN on this structure, and so is taken not to change HSE06's."]}, "run_times": {"this_property": ["HSE06 single point with band energies (9 atoms, 5×5×5 k-mesh, bands at 6 k-points): 21 s on 16 vCPUs (AMD EPYC).", "r²SCAN single point, 2 runs (9 atoms): 6 s (5×5×5 k-mesh) and 9 s (8×8×8 k-mesh) on 4 vCPUs (AMD EPYC).", "r²SCAN single point with band energies, 2 runs (9 atoms, 5×5×5 k-mesh): 7 s (bands at 9 k-points) and 10 s (bands at 107 k-points) on 4 vCPUs (AMD EPYC).", "r²SCAN+SOC single point with band energies (9 atoms, 5×5×5 k-mesh, with a search for the band edges over many further k-points): 13 s on 16 vCPUs (AMD EPYC).", "Together these used 11 vCPU-minutes.", "Of these, the runs added for a hybrid functional (methods run: HSE06) used 5.6 vCPU-minutes.", "Of these, the runs added for a study of the band edges with spin–orbit coupling (methods run: r²SCAN, r²SCAN+SOC) used 5.6 vCPU-minutes.", "A calculation may also rest on runs that weren't added for it."]}}